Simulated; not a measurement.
{"material": "amorphous SiO₂/largely crystalline HfO₂ with an oxide layer of 50% Nb and 50% Y", "family": "dipole layers between amorphous silica and largely crystalline hafnia", "design": {"dopant": "Nb", "codopant": "Y", "share": 50}, "added_cations_1e14_per_cm2": {"Nb": 3.63, "Y": 3.63}, "method": "Learned potentials made this structure. NEP89 quenched the two films, and PET-MAD relaxed them, and then, with every mass set to 25 u, melted the middle of the stack at 5000 K, held it at 3200 K for 4.5 ps, cooled it to 1400 K in 9 ps and then to 100 K, and relaxed it. r²SCAN at 500 eV (PAW, Γ point, dipole correction) then relaxed it for up to 12 steps, towards 0.12 eV/Å. Atoms tagged 0 stayed where the potentials put them, and those tagged 2 moved as one body. The undoped stacks' and crystalline oxides' values were calculated beforehand in the DFT code, with the same PAW files. A threshold shift is the vacuum step of a blank, which is the same stack with a layer of HfO₂, less this stack's.", "check_against_measurements": "This method missed its check: for six elements, differences between mean shifts were 0.32 V off, where 0.25 was allowed and predicting no change gives 0.44. That supports a large change's direction, and not its size. The other quantities are unchecked. No measured shift was compared for Nb. Measured with Y alone, in other stacks: −0.14 V for 0.1 nm of its oxide, and −0.22 V for 0.7 nm (Zheng et al., IEEE Transactions on Electron Devices, 2022).", "limits": "There is no silicon channel, gate metal or fixed charge, and the layer was put at the interface by hand. The potentials have no explicit long-range electrostatics. PET-MAD's energies favour large dipoles more than r²SCAN's do, so it probably exaggerates differences between layers. The slab's free faces can set its gap. The melt's height is fixed by an assumed volume for each oxide, which the added thickness mostly repeats.", "note": "This is one small glass. Its step scatters from glass to glass by 0.6 to 1.2 V, depending on the layer, so only the mean of many is a prediction. A state's shares are as the DFT code divides it among the atoms, and another division would give other shares.", "zero_of_the_shifts": "The blank only adds HfO₂ to HfO₂, which should shift nothing, yet its vacuum step lies 0.26 ± 0.05 V from that of the stack with no layer, for an unknown cause. So the zero of these shifts is unsure by about that much, and those from the blank were mostly more negative than the measured ones. This layer's mean shift is negative from the blank and positive from the stack with no layer, so the calculation doesn't show which way it moves a threshold.", "threshold_shift_of_all_cells_V": {"mean": -0.158, "standard_error": 0.061, "cells": 126, "mean_from_the_stack_with_no_layer": 0.104}, "r2SCAN": {"vacuum_step_hafnia_less_silica_eV": -2.062, "slab_gap_eV": 3.263, "highest_filled_state_shares": {"O": 0.95, "Si": 0.03, "Hf": 0.0, "Nb": 0.0, "Y": 0.02}, "lowest_empty_state_shares": {"O": 0.33, "Si": 0.01, "Hf": 0.02, "Nb": 0.63, "Y": 0.01}, "threshold_shift_V": 0.96, "largest_force_left_eV_per_angstrom": 0.093, "dopants": {"Nb": {"effective_coordination_number": 4.88, "oxygen_bond_angstrom": 1.924, "share_of_its_oxygens_on_Si": 0.24, "share_of_its_oxygens_on_Hf": 0.29}, "Y": {"effective_coordination_number": 5.77, "oxygen_bond_angstrom": 2.297, "share_of_its_oxygens_on_Si": 0.43, "share_of_its_oxygens_on_Hf": 0.29}}, "Si_O_Si_bridges": 43, "oxygens_on_one_Si": 10, "O_O_bonds": 0}, "structure_from_the_learned_potentials": {"cell_angstrom": [10.5, 10.5, 29.0], "elements": "O Si O Si O O Si Si O Si O Si O O O O Si O O O O Si Si O O O Si O O O O O Si O O O O Si O O O O Si O O Si Si Si O O O Si O O Si O O O O O O Si Si O O O O O Si Si Si Si O O O O O Hf O Hf O Hf O O O O Hf O O O Hf O O O Hf Hf O O O O O Hf O O O Hf O O O O O Hf Hf Hf Hf Hf Hf O O Hf O O O O Hf Hf O Hf O O Hf O Hf O O O O Hf Hf Hf O O O O Nb O O Y Y O O O O O O O O Y O Nb Y O O Nb O O O Nb", "tags": "110001111000001110101000011001101010100010010100000011001001111111111100121211121111221212211211111221221222122112122122212212122222111122121211111111111111111111111111", "positions_angstrom": [[3.218, 3.28, 12.164], [7.038, 3.583, 10.628], [5.775, 4.204, 5.286], [0.482, 7.724, 5.929], [7.397, 4.171, 7.296], [0.161, 3.857, 11.242], [5.48, 9.157, 10.7], [5.635, 4.561, 15.206], [5.862, 3.441, 11.694], [7.151, 4.893, 5.849], [1.87, 5.605, 8.164], [2.647, 4.184, 8.175], [4.549, 8.046, 6.187], [10.038, 4.964, 7.16], [6.803, 2.64, 9.339], [6.998, 5.158, 10.123], [6.502, 6.57, 9.511], [0.224, 9.252, 5.385], [7.786, 7.546, 9.232], [6.677, 8.81, 7.3], [5.569, 9.3, 12.306], [1.114, 0.074, 5.837], [10.056, 5.0, 5.529], [2.691, 8.866, 8.09], [0.391, 0.531, 7.205], [1.777, 5.69, 11.451], [3.047, 4.66, 11.242], [0.072, 7.45, 7.504], [1.223, 1.496, 5.056], [10.243, 5.935, 9.686], [0.283, 1.345, 11.728], [8.544, 4.627, 5.025], [2.575, 9.769, 9.469], [0.797, 4.043, 5.049], [9.948, 1.064, 9.482], [3.434, 2.932, 5.34], [6.64, 9.854, 9.768], [5.918, 7.465, 6.818], [4.088, 4.281, 7.439], [10.306, 6.548, 5.047], [5.129, 3.858, 16.585], [8.363, 1.619, 7.39], [0.286, 5.98, 8.185], [9.145, 7.395, 14.62], [2.669, 10.062, 5.891], [8.73, 7.169, 13.016], [9.507, 0.617, 8.013], [7.537, 9.067, 8.645], [5.611, 6.534, 8.11], [2.092, 7.518, 5.877], [8.942, 9.605, 8.118], [4.738, 3.371, 6.243], [9.592, 2.855, 13.538], [8.35, 2.924, 11.291], [7.131, 2.637, 7.78], [1.788, 3.089, 7.302], [9.723, 6.192, 12.211], [5.706, 2.26, 7.013], [6.842, 6.506, 5.881], [8.925, 8.757, 12.662], [4.001, 9.575, 10.205], [9.827, 2.698, 11.982], [4.709, 2.881, 12.662], [4.261, 5.586, 11.687], [2.951, 3.97, 9.749], [1.194, 9.495, 10.387], [5.633, 7.513, 10.563], [2.177, 0.894, 9.497], [0.754, 0.625, 10.35], [0.208, 5.459, 11.167], [1.808, 2.898, 5.665], [3.081, 8.616, 6.525], [0.254, 8.344, 18.363], [2.017, 8.931, 23.971], [0.311, 5.388, 18.391], [5.517, 8.929, 23.967], [5.582, 7.935, 20.126], [0.208, 6.836, 19.812], [2.056, 9.076, 16.467], [3.768, 2.532, 23.533], [2.039, 2.674, 20.253], [3.749, 1.508, 19.837], [9.067, 2.671, 19.984], [3.714, 5.393, 18.446], [3.77, 4.001, 22.142], [7.269, 4.0, 22.151], [5.506, 4.106, 18.588], [2.026, 6.488, 23.916], [2.034, 7.866, 20.004], [0.267, 4.004, 22.155], [7.267, 2.527, 23.538], [3.119, 7.918, 13.87], [5.466, 0.121, 20.298], [9.017, 6.487, 23.923], [3.807, 6.816, 19.859], [0.278, 1.489, 19.89], [7.243, 2.959, 18.323], [8.892, 7.92, 19.875], [2.003, 5.429, 20.382], [2.021, 3.68, 23.963], [7.271, 1.275, 21.952], [5.537, 9.378, 18.683], [3.776, 6.53, 21.957], [0.26, 1.278, 21.957], [1.868, 2.083, 15.971], [5.52, 5.119, 22.439], [0.265, 9.25, 22.157], [7.27, 6.528, 21.96], [0.478, 2.896, 18.36], [3.766, 9.25, 22.151], [9.015, 3.679, 23.971], [8.994, 4.108, 18.518], [2.051, 4.186, 18.854], [3.769, 7.781, 23.544], [2.079, 9.257, 18.487], [0.267, 7.783, 23.551], [9.017, 5.12, 22.447], [2.001, 0.116, 20.116], [5.519, 1.236, 23.903], [7.268, 7.78, 23.547], [3.766, 1.275, 21.951], [9.101, 0.124, 20.198], [7.27, 9.247, 22.153], [5.519, 6.486, 23.917], [8.915, 9.342, 18.348], [0.266, 2.532, 23.541], [5.472, 2.631, 20.029], [5.518, 10.363, 22.434], [0.269, 6.53, 21.965], [9.015, 8.931, 23.975], [2.016, 10.367, 22.44], [5.515, 3.678, 23.964], [7.25, 6.732, 19.771], [3.859, 8.236, 18.329], [7.245, 4.519, 15.172], [8.966, 5.391, 20.242], [2.016, 1.24, 23.908], [9.016, 10.367, 22.441], [7.289, 1.544, 19.817], [2.02, 5.12, 22.441], [5.576, 5.386, 20.248], [9.014, 1.237, 23.914], [8.771, 9.115, 16.285], [7.31, 5.45, 18.154], [9.267, 9.515, 14.446], [5.056, 1.322, 12.85], [0.621, 9.674, 14.065], [7.226, 7.084, 15.771], [5.051, 7.06, 12.974], [6.054, 1.274, 15.451], [3.949, 0.293, 18.121], [5.259, 6.121, 15.086], [9.667, 0.849, 15.453], [3.774, 0.101, 14.775], [7.793, 0.251, 13.849], [6.064, 8.804, 14.912], [7.209, 6.698, 13.126], [4.069, 1.836, 16.272], [7.076, 8.089, 18.028], [2.4, 9.322, 14.696], [8.056, 2.468, 14.907], [0.144, 0.413, 18.033], [7.226, 0.143, 18.363], [0.196, 1.833, 16.623], [3.623, 2.88, 18.29], [9.382, 3.247, 16.564], [4.873, 3.562, 14.154], [5.884, 10.471, 14.054]]}, "structure_after_r2SCAN": {"cell_angstrom": [10.5, 10.5, 29.0], "elements": "O Si O Si O O Si Si O Si O Si O O O O Si O O O O Si Si O O O Si O O O O O Si O O O O Si O O O O Si O O Si Si Si O O O Si O O Si O O O O O O Si Si O O O O O Si Si Si Si O O O O O Hf O Hf O Hf O O O O Hf O O O Hf O O O Hf Hf O O O O O Hf O O O Hf O O O O O Hf Hf Hf Hf Hf Hf O O Hf O O O O Hf Hf O Hf O O Hf O Hf O O O O Hf Hf Hf O O O O Nb O O Y Y O O O O O O O O Y O Nb Y O O Nb O O O Nb", "tags": "110001111000001110101000011001101010100010010100000011001001111111111100121211121111221212211211111221221222122112122122212212122222111122121211111111111111111111111111", "positions_angstrom": [[3.316, 3.166, 12.104], [7.097, 3.564, 10.616], [5.775, 4.204, 5.286], [0.482, 7.724, 5.929], [7.397, 4.171, 7.296], [0.316, 3.76, 11.227], [5.476, 9.098, 10.697], [5.675, 4.403, 15.184], [6.006, 3.359, 11.766], [7.151, 4.893, 5.849], [1.87, 5.605, 8.164], [2.647, 4.184, 8.175], [4.549, 8.046, 6.187], [10.038, 4.964, 7.16], [6.798, 2.622, 9.34], [7.009, 5.134, 10.111], [6.521, 6.546, 9.492], [0.224, 9.252, 5.385], [7.794, 7.534, 9.216], [6.677, 8.81, 7.3], [5.597, 9.196, 12.305], [1.114, 0.074, 5.837], [10.056, 5.0, 5.529], [2.691, 8.866, 8.09], [0.391, 0.531, 7.205], [1.872, 5.628, 11.456], [3.12, 4.569, 11.225], [0.072, 7.45, 7.504], [1.223, 1.496, 5.056], [10.286, 5.878, 9.702], [0.313, 1.266, 11.723], [8.544, 4.627, 5.025], [2.583, 9.739, 9.472], [0.797, 4.043, 5.049], [9.968, 1.056, 9.477], [3.434, 2.932, 5.34], [6.631, 9.823, 9.782], [5.918, 7.465, 6.818], [4.088, 4.281, 7.439], [10.306, 6.548, 5.047], [5.196, 3.687, 16.562], [8.363, 1.619, 7.39], [0.286, 5.98, 8.185], [9.217, 7.225, 14.59], [2.669, 10.062, 5.891], [8.796, 6.994, 12.997], [9.507, 0.617, 8.013], [7.537, 9.067, 8.645], [5.611, 6.534, 8.11], [2.092, 7.518, 5.877], [8.942, 9.605, 8.118], [4.738, 3.371, 6.243], [9.614, 2.783, 13.492], [8.471, 2.959, 11.189], [7.131, 2.637, 7.78], [1.788, 3.089, 7.302], [9.815, 6.028, 12.229], [5.706, 2.26, 7.013], [6.842, 6.506, 5.881], [8.968, 8.584, 12.639], [3.99, 9.518, 10.238], [9.898, 2.647, 11.942], [4.793, 2.766, 12.64], [4.361, 5.463, 11.653], [2.966, 3.92, 9.73], [1.189, 9.453, 10.357], [5.641, 7.461, 10.555], [2.2, 0.863, 9.497], [0.772, 0.581, 10.326], [0.311, 5.365, 11.151], [1.808, 2.898, 5.665], [3.081, 8.616, 6.525], [0.331, 8.097, 18.306], [2.094, 8.683, 23.917], [0.381, 5.154, 18.341], [5.594, 8.681, 23.913], [5.662, 7.695, 20.076], [0.284, 6.593, 19.755], [2.156, 8.862, 16.417], [3.845, 2.284, 23.48], [2.118, 2.439, 20.207], [3.826, 1.263, 19.78], [9.142, 2.428, 19.935], [3.789, 5.156, 18.412], [3.847, 3.753, 22.089], [7.346, 3.752, 22.098], [5.588, 3.869, 18.558], [2.103, 6.24, 23.862], [2.104, 7.627, 19.956], [0.344, 3.756, 22.101], [7.343, 2.279, 23.484], [3.181, 7.736, 13.825], [5.535, -0.128, 20.249], [9.093, 6.239, 23.869], [3.879, 6.577, 19.809], [0.352, 1.247, 19.835], [7.314, 2.705, 18.277], [8.969, 7.678, 19.825], [2.073, 5.186, 20.33], [2.098, 3.432, 23.909], [7.348, 1.027, 21.898], [5.61, 9.133, 18.633], [3.852, 6.281, 21.903], [0.336, 1.03, 21.903], [1.937, 1.858, 15.924], [5.597, 4.87, 22.386], [0.342, 9.002, 22.104], [7.347, 6.28, 21.907], [0.553, 2.658, 18.319], [3.843, 9.001, 22.097], [9.092, 3.43, 23.917], [9.063, 3.87, 18.476], [2.125, 3.943, 18.804], [3.845, 7.532, 23.49], [2.151, 9.013, 18.433], [0.344, 7.535, 23.497], [9.094, 4.871, 22.393], [2.077, -0.125, 20.06], [5.595, 0.987, 23.849], [7.344, 7.532, 23.494], [3.843, 1.026, 21.898], [9.184, -0.118, 20.15], [7.346, 8.999, 22.099], [5.596, 6.237, 23.863], [8.995, 9.106, 18.298], [0.342, 2.283, 23.487], [5.548, 2.385, 19.989], [5.595, 10.115, 22.38], [0.346, 6.282, 21.912], [9.092, 8.683, 23.921], [2.092, 10.119, 22.386], [5.592, 3.429, 23.91], [7.329, 6.496, 19.724], [3.929, 7.994, 18.291], [7.284, 4.357, 15.136], [9.045, 5.149, 20.202], [2.092, 0.991, 23.854], [9.092, 10.119, 22.387], [7.364, 1.3, 19.766], [2.097, 4.872, 22.387], [5.655, 5.145, 20.206], [9.09, 0.988, 23.86], [8.842, 8.935, 16.251], [7.388, 5.2, 18.125], [9.322, 9.348, 14.408], [5.138, 1.207, 12.831], [0.673, 9.472, 14.047], [7.298, 6.897, 15.715], [5.13, 6.932, 12.949], [6.13, 1.124, 15.426], [4.037, 0.059, 18.065], [5.31, 5.965, 15.06], [9.728, 0.675, 15.39], [3.873, -0.11, 14.744], [7.852, 0.112, 13.792], [6.159, 8.645, 14.87], [7.278, 6.523, 13.109], [4.143, 1.654, 16.222], [7.156, 7.848, 17.977], [2.472, 9.138, 14.647], [8.115, 2.317, 14.863], [0.21, 0.186, 17.973], [7.301, -0.102, 18.329], [0.265, 1.628, 16.573], [3.707, 2.644, 18.25], [9.453, 3.049, 16.53], [4.883, 3.414, 14.152], [5.956, 10.319, 14.023]]}, "run_times": ["melt and quench of 2 cells with the learned potential PET-MAD, 64 runs (168 atoms): 2,430 to 6,181 s each on 4 vCPUs (AMD EPYC, Intel Xeon).", "r²SCAN relaxation, 128 runs (168 atoms): 105 to 1,023 s each on 16 vCPUs (AMD EPYC, Intel Xeon).", "HSE06 single point, 4 runs (168 atoms): 433 to 1,474 s each on 16 vCPUs (AMD EPYC, Intel Xeon)."]}